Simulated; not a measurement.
{"formula": "TiP", "space_group": "P6_3/mmc", "property": "plasma frequency and Fermi velocity", "method": {"name": "r²SCAN", "program": "The DFT code and BoltzTraP2 26.3.1", "known_error": "In our tests on 28 metals, its plasma frequencies missed the measured ones by 13% in the median and were mostly too high, most of all in the magnets Fe and FeSn, at 1.7 and 2.6 times the measured."}, "notes": ["BoltzTraP2 interpolated the bands from 630 irreducible k-points. The sums over the Fermi surface are at 300 K, without spin–orbit coupling. The plasma frequency is Drude's, unscreened. All electrons are taken to have one mean free path λ, which isn't calculated. Correlations that make electrons heavier are left out.", "The remaining notes are on the crystal's structure and ground state.", "A crystal with this formula and space group has been made, but this one began from another, predicted structure, and needn't have the same arrangement of atoms."], "values": {"plasma_frequency_eV": 3.95, "rms_fermi_velocity_1e5_m_per_s": 3.54, "resistivity_times_mean_free_path_1e-16_ohm_m2": 11.7, "lowest_plasma_frequency_eV": 3.55, "highest_plasma_frequency_eV": 4.66, "resistivity_times_mean_free_path_along_best_axis_1e-16_ohm_m2": 8.46, "resistivity_times_mean_free_path_along_worst_axis_1e-16_ohm_m2": 14.5}, "structure": {"cell": {"a": 3.509, "c": 5.942}, "sites": [["Ti", "2a", 0, 0, 0], ["P", "2c", "1/3", "2/3", 0.25]], "relaxed_in": "r²SCAN", "starting_structure": "a calculated one from the Alexandria database"}, "ground_state": {"method": "r²SCAN", "program": "dft", "energy_above_hull_meV_per_atom": 47, "magnetic_order": "none"}, "notes_on_the_results": {"notes": ["The plasma frequency is 3.55 eV in the ab plane and 4.66 along c, with a root mean square of 3.95. On their own k-mesh, these sums have 0.76 states per eV and atom at the Fermi level.", "The resistivity times λ is 14.5 × 10⁻¹⁶ Ω m² in the ab plane and 8.46 along c, with a harmonic mean of 11.7.", "The remaining notes are on the crystal's structure and ground state.", "The crystal lies 47 meV per atom above another structure of this formula, a measured one (COD 9008969) in space group P6_3/mmc too but with its atoms arranged differently."]}, "run_times": {"this_property": ["r²SCAN single point with band energies, 5 runs (4 atoms, 847 k-points): from 5 s (bands at 105 k-points) to 8 s (bands at 630 k-points) on 4 vCPUs (Intel Xeon), summing to 32 s.", "BoltzTraP2, band interpolation and Boltzmann transport, 3 runs (4 atoms, 5 bands): from 5 s (105 irreducible k-points) to 7 s (630 irreducible k-points) on 4 vCPUs (AMD EPYC), summing to 18 s.", "Together these used 3.3 vCPU-minutes."]}}